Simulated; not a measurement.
{"formula": "CsSnSe3", "space_group": "P-1", "property": "point defect", "of": {"defect": "S on Se's site", "site": ["Se", "2i", 0.228, 0.6986, 0.2115]}, "method": {"name": "r²SCAN+rVV10 supercell at one k-point, searched from several starting structures in PBEsol, corrected for its size, and set against HSE06's band edges", "program": "VASP 6.6.1, with our DFT code for the band edges and the permittivity, and pydefect 0.10.1 for the correction"}, "notes": ["Charges from +2 to −2 were calculated, in a supercell of 50 atoms whose images lie 12.0 Å apart. There, at one mean-value k-point, away from Γ, VASP relaxed 19 defect structures with PBEsol, and then, with r²SCAN+rVV10, the best at each charge that the defect held. A relaxation stops, often at its first step in the second functional, once it is predicted to gain under 4 meV more in the first or 8 meV in the second, and that gain is counted. One that runs out of steps may have up to 50 meV left. The size correction (after Kumagai and Oba) uses a static permittivity of 6.0 to 12.9 by axis. Of three sites it is on the one that is lowest at a charge of 0, by 0.03 and 0.09 eV in PBEsol. Its other charges were started only there, and on another site its levels may differ.", "An electron that might trap itself beside it wasn't sought. Only the nearest neighbours are listed, so longer bonds may be left out.", "The remaining notes are on the crystal's structure and ground state.", "The gap in r²SCAN+rVV10 is typically 20 to 30% too narrow, by our tests."], "caution": "Some of these results are doubtful; see the notes after them.", "values": {"host_band_gap_eV": 1.89, "stable_charges": [0], "transition_levels": [], "formation_energy_with_fermi_level_at_valence_band_top_eV": {"0": 0.05}, "formation_energy_with_fermi_level_in_mid_gap_eV": 0.05, "growth_for_these_energies": {"favours_the_defect": "most", "chemical_potentials_from_elements_at_0_K_eV": {"S": -0.14, "Se": 0.0}, "in_equilibrium_with": ["solid CsSnSe₂S from OQMD"]}}, "structure": {"cell": {"a": 7.13, "b": 7.112, "c": 8.08, "alpha": 93.55, "beta": 115.83, "gamma": 109.27}, "sites": [["Cs", "2i", 0.231, 0.1892, 0.3693], ["Sn", "2i", 0.2236, 0.5143, 0.9271], ["Se", "2i", 0.1851, 0.6228, 0.6148], ["Se", "2i", 0.228, 0.6986, 0.2115], ["Se", "2i", 0.3358, 0.2091, 0.9476]], "relaxed_in": "r²SCAN+rVV10", "starting_structure": "a calculated one from the Materials Project"}, "ground_state": {"method": "r²SCAN+rVV10", "program": "our DFT code", "energy_above_hull_meV_per_atom": 0, "magnetic_order": "none"}, "notes_on_the_results": {"notes": ["Aligned by the mean electrostatic potential, HSE06's valence-band top lies 0.33 eV below r²SCAN+rVV10's, and its conduction-band bottom 0.23 eV above r²SCAN+rVV10's, whose gap is 1.33 eV with the supercell's settings. These values leave out spin–orbit coupling, which hardly changes the ground state's gap. Unless it is said below, a deep level stays put while those edges move, so its depth changes by that edge's shift.", "At a charge of 0, it has 2 Sn at 2.44 to 2.59 Å, where Se had 2 Sn at 2.56 to 2.71 Å. At a charge of +1 the defect has the localised hole. It is shared by two Se that were already bonded, and hold 34% of its orbital each. Their bond shortens from 2.40 to 2.33 Å. The first Se's bond to Sn, of 2.61 Å, lengthens by 0.07 Å, and its 3 bonds to Cs, of 3.69 to 3.87 Å, change by between −0.01 and +0.24 Å.", "At a charge of +2 it or the atoms near it can rearrange, but the best such structure that was found misses being stable by 0.13 eV where it comes nearest: it has 1 Se at 2.22 Å and 1 Sn at 2.58 Å, where Se had 2 Sn at 2.56 to 2.71 Å (of which 1 Sn is now 3.27 Å away), and lies 0.6 Å off the site, and one Se atom has moved 1.8 Å towards the defect's site.", "The following capture's numbers are only for information, and aren't settled, since the energy of one of its two charges isn't. At a charge of +1 the defect can capture an electron from the conduction-band bottom, which frees 1.70 eV. The atoms then move, by 6.0 amu^½ Å in mass-weighted distance, and give 0.43 eV to phonons, so the emission peaks at 1.27 eV. Of that relaxation, 0.11 eV is the correction for the cell's size, mostly for the ions' polarisation beyond it. The motion and its forces are only those within the cell. By the forces that set off that motion, the phonons' mean energy is 17 meV, and so the Huang–Rhys factor is 25. That makes the band 0.20 eV wide at half its height in the cold, and 0.36 eV at 300 K. The two states' parabolas cross 0.94 eV up, which is the classical barrier to capture without light. Any error in HSE06's gap passes into these energies.", "A hole traps itself beside it by 0.19 eV, and in the perfect crystal by 0.16 eV, so the defect hardly binds it, and the energy and levels at a charge of +1 aren't counted.", "These numbers aren't settled, and are only for information. With the Fermi level at the valence-band top, the formation energy came out at −0.01 eV at a charge of +2 and −0.14 eV at +1. A localised carrier's energy is from an orbital of the distorted cell without it, and moves with its band edge from r²SCAN to HSE06. Counted from the valence-band top, the runs put the level (+1/0) at 0.19 eV."], "on_the_method": {"known_error": "This sort of defect wasn't checked systematically, but donors' levels deeper than 0.1 eV were 0.4 eV from measured ones on average, and anion vacancies' 0.6 eV; formation energies were 0.5 eV off for Schottky and Frenkel pairs, nearly all in halides, and a like calculation of neutral oxygen vacancies was 0.8 eV off."}}, "run_times": {"this_property": ["Our DFT code, r²SCAN single point, 2 runs (10 atoms): 12 s (36 k-points) and 38 s (144 k-points) on 4 vCPUs (Intel Xeon 6975P-C).", "Our DFT code, r²SCAN single point with band energies, 4 runs (10 atoms): from 12 s (36 k-points, bands at 15 k-points) to 54 s (36 k-points, bands at 146 k-points) on 4 vCPUs (Intel Xeon), summing to 2.1 min.", "Our DFT code, HSE06 single point with band energies (10 atoms, 48 k-points, bands at 1 k-point): 1.9 min on 32 vCPUs (AMD EPYC).", "Our DFT code, r²SCAN DFPT Γ-point phonons, permittivity and Born charges with their ground state (10 atoms, 48 k-points, further k-points of its own for the field's response): 4.0 min on 4 vCPUs (AMD EPYC 9R45).", "pydefect, finite-size charge corrections, 31 runs: 2 to 7 s each on 4 vCPUs (AMD EPYC), summing to 1.8 min.", "Its runs, timed or not, include those on the perfect crystal, and any on an element, but not those behind its hull of competing phases."]}}